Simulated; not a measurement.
{"formula": "CsCu4Cl7", "space_group": "Pmn2_1", "property": "electric field gradients and quadrupole couplings", "method": {"name": "r²SCAN+U+rVV10 (U = 3 eV on Cu)", "program": "dft", "known_error": "In our tests on 74 crystals, none a known magnet or with a U, 83 quadrupole couplings lay typically 10% from the measured ones, but small ones can be far off, and in four salts with nearly degenerate d orbitals Fe's Mössbauer splittings were mostly 1.6 to 3 times too large."}, "notes": ["The gradients are for atoms at rest. Vzz is the tensor's principal value of largest size. A coupling is the size of eQVzz/h, for the isotope's tabulated quadrupole moment Q (Stone, IAEA, INDC(NDS)-0833, 2021). A site's number counts its element's sites in the structure's order.", "The gradients are those of the magnetic state, whose order, uneven filling of the orbitals or slight distortion can give a site a gradient or an asymmetry that the structure's symmetry forbids. Where it makes a site's atoms differ, the largest is given. An NQR line leaves out the hyperfine field of that order, which would split it.", "The remaining notes are on the crystal's structure and ground state.", "r²SCAN+U+rVV10 can choose the wrong magnetic order, or give one to a crystal that really has none."], "caution": "Some of these results are doubtful; see the notes after them.", "structure": {"cell": {"a": 15.736, "b": 6.02, "c": 6.002}, "sites": [["Cs", "2a", 0, 0.204, 0], ["Cu", "4b", 0.1223, 0.6523, 0.3924], ["Cu", "4b", 0.2517, 0.8234, 0.9261], ["Cl", "2a", 0, 0.804, 0.5122], ["Cl", "4b", 0.1193, 0.2985, 0.5078], ["Cl", "4b", 0.1204, 0.7159, 0.0156], ["Cl", "4b", 0.2495, 0.8058, 0.526]], "relaxed_in": "r²SCAN+U+rVV10 (U = 3 eV on Cu)", "starting_structure": "a calculated one from the Alexandria database"}, "values": {"sites": {"Cs": {"Vzz_1e21_V_per_m2": -1.44, "asymmetry": 0.69, "isotope": "133Cs", "quadrupole_coupling_size_MHz": 0.119, "highest_NQR_line_MHz": 0.024}, "Cu1": {"Vzz_1e21_V_per_m2": -8.2, "asymmetry": 0.18, "Vzz_axis": "at 72° to its shortest bond (to Cl)", "isotope": "63Cu", "quadrupole_coupling_size_MHz": 43.6, "highest_NQR_line_MHz": 21.9}, "Cu2": {"Vzz_1e21_V_per_m2": -7.79, "asymmetry": 0.24, "Vzz_axis": "at 67° to its shortest bond (to Cl)", "isotope": "63Cu", "quadrupole_coupling_size_MHz": 41.4, "highest_NQR_line_MHz": 20.9}, "Cl1": {"Vzz_1e21_V_per_m2": -12.6, "asymmetry": 0.68, "isotope": "35Cl", "quadrupole_coupling_size_MHz": 25.0, "highest_NQR_line_MHz": 13.4}, "Cl2": {"Vzz_1e21_V_per_m2": 10.9, "asymmetry": 0.85, "isotope": "35Cl", "quadrupole_coupling_size_MHz": 21.5, "highest_NQR_line_MHz": 12.0}, "Cl3": {"Vzz_1e21_V_per_m2": 8.43, "asymmetry": 0.98, "isotope": "35Cl", "quadrupole_coupling_size_MHz": 16.7, "highest_NQR_line_MHz": 9.56}, "Cl4": {"Vzz_1e21_V_per_m2": -7.95, "asymmetry": 0.46, "isotope": "35Cl", "quadrupole_coupling_size_MHz": 15.7, "highest_NQR_line_MHz": 8.12}}}, "ground_state": {"method": "r²SCAN+U+rVV10", "program": "dft", "energy_above_hull_meV_per_atom": 15, "magnetic_order": "ferromagnetic", "kind_of_order_is_decided_in_this_method": false}, "notes_on_the_results": {"notes": ["By Löwdin's projections, Cu1's d orbitals hold 9.66 electrons, and dxy + dx²−y² − (dxz + dyz)/2 − dz² is −0.26, with z along the axis of Vzz; Cu2's d orbitals hold 9.64 electrons, and dxy + dx²−y² − (dxz + dyz)/2 − dz² is −0.28, with z along the axis of Vzz. These counts move charge from anions to cations, so they compare only between sites with like neighbours, and to about 0.03 electron. A positive imbalance makes Vzz more positive, but uneven p orbitals, which aren't counted, often outweigh it.", "At Cs, Cl1, Cl2, Cl3 and Cl4, a coarser mesh of k-points may change the gradient by up to a quarter, or by 0.04 × 10²¹ V/m² where it is small.", "Where the asymmetry is near 1, Vzz's sign and axis say little.", "The remaining notes are on the crystal's structure and ground state.", "The crystal's relaxation moved far from the starting structure.", "The magnetic order is undecided, since the lowest states are too close to rank with confidence.", "The electrons with a U may settle in several states, and this is the lowest that a search found in this cell.", "The crystal comes out as a metal with its U, which suits insulators: a U favours moments, and an order of charges or orbitals that would open a gap can be missed."]}, "run_times": {"this_property": ["r²SCAN+U+rVV10 single point with electric field gradients, 2 runs (24 atoms, spin-polarised): 3.8 min (168 k-points) and 4.7 min (336 k-points) on 16 vCPUs (Intel Xeon).", "r²SCAN+U+rVV10 single point (24 atoms, 168 k-points, spin-polarised): 6.5 min on 16 vCPUs (Intel Xeon).", "Together these used 4.0 vCPU-hours."]}}